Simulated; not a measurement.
{"formula": "BaPdPtSn2", "space_group": "P4/nmm", "property": "electron–phonon coupling and superconductivity", "method": {"name": "An attempt at harmonic phonons and their coupling to the electrons by linear response in PBEsol, with spin–orbit coupling", "program": "dft", "known_error": "In our tests on 11 heavy superconductors it gave 0.4 to 3.4 times the measured transition temperatures, and typically 0.8 times."}, "notes": ["The second relaxation has no spin–orbit coupling.", "It's in PBEsol since we don't run r²SCAN's linear response with spin–orbit coupling."], "values": {"electron_phonon_coupling_lambda": null, "superconducting_temperature_K": null}, "structure": {"origin_choice": 2, "cell": {"a": 4.802, "c": 10.542}, "sites": [["Ba", "2c", 0.25, 0.25, 0.2467], ["Pd", "2a", 0.75, 0.25, 0], ["Pt", "2c", 0.25, 0.25, 0.6249], ["Sn", "2b", 0.75, 0.25, 0.5], ["Sn", "2c", 0.25, 0.25, 0.8823]], "relaxed_in": "r²SCAN", "starting_structure": "a guess, made by putting other elements into another crystal's structure, and relaxing or resizing it with learned potentials"}, "ground_state": {"method": "r²SCAN", "program": "dft", "energy_above_hull_meV_per_atom": 0, "magnetic_order": "none"}, "notes_on_the_results": {"notes": ["No value is given. In PBEsol it has an imaginary harmonic phonon, of 4.1i meV at Γ. The crystal may distort, or be held by its atoms' own motion, or the functional may be wrong. A mode this small can also come from too few k-points. Over the two modes of that frequency, Pd has 61% of the atoms' mean square displacement and Sn 36%. That displacement is 100% in the plane of a and b. Of the mean square motion between Pd and its nearest neighbours (Sn), 1% is along the bonds and the rest across them. For the linear response, the crystal was first relaxed again in PBEsol, where its volume is 2.7% smaller."]}, "run_times": {"this_property": ["PBEsol single point, 2 runs (10 atoms): 7 s (75 k-points) and 12 s (384 k-points) on 4 vCPUs (Intel Xeon).", "PBEsol relaxation (10 atoms, 192 k-points, 5 steps): 15 s on 4 vCPUs (Intel Xeon).", "PBEsol+SOC DFPT electron–phonon coupling with its ground state, Boltzmann resistivity and Eliashberg equations, stopped early after an imaginary phonon (10 atoms, 64 k-points, 8-point q-mesh): 8.1 min on 60 vCPUs (Intel Xeon).", "Together these used 8.2 vCPU-hours."]}}